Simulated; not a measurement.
{"formula": "Rb2MnI5", "space_group": "I4mm", "property": "band gap", "method": {"name": "HSE06, without phonons or spin–orbit coupling", "program": "dft", "known_error": "We have no test on such magnets, and in our tests on 44 magnetic insulators of 3d metals HSE06 missed the measured gap by 0.7 eV on average."}, "notes": ["Those differ slightly, which adds to the error of any difference between the runs, and can by itself fail a check.", "The least direct gap is taken within one spin.", "Spin–orbit coupling, which is left out, may narrow or close this gap.", "In our tests on 207 iodides, it took 0.2 eV off the gap in the median, and up to 0.5.", "HSE06 can hold up moments and open a false gap in a compound that is really a metal, as many with one d electron or a mixed valence are.", "HSE06 with spin–orbit coupling isn't set up here for magnets.", "Coordinates of k are in the reciprocal axes of the conventional cell.", "The remaining notes are on the crystal's structure and ground state.", "r²SCAN+U+rVV10 can choose the wrong magnetic order, or give one to a crystal that really has none."], "values": {"band_gap_eV": 0.41, "gap_type": "indirect, but nearly direct", "valence_top_at": "zone-boundary point k = (0.5, 0.5, 0)", "conduction_bottom_at": "zone-boundary point k = (0.5, 0.5, 0.5)", "least_direct_gap_eV": 0.44, "least_direct_gap_at": "zone-boundary point k = (0.5, 0.5, 0)", "band_gap_with_spin_orbit_eV": null, "sizes_of_the_largest_moments_within_atomic_spheres_μB": {"Mn": 4.27}}, "structure": {"cell": {"a": 8.491, "c": 9.684}, "sites": [["Rb", "4b", 0, 0.5, 0], ["Mn", "2a", 0, 0, 0.2043], ["I", "2a", 0, 0, 0.9245], ["I", "8c", 0.2253, 0.2253, 0.253]], "relaxed_in": "r²SCAN+U+rVV10 (U = 1.7 eV on Mn)", "starting_structure": "a calculated one from the Alexandria database"}, "ground_state": {"method": "r²SCAN+U+rVV10", "program": "dft", "energy_above_hull_meV_per_atom": 76, "band_gap_eV": 0.13, "band_gap_with_spin_orbit_eV": 0.0, "magnetic_order": "ferromagnetic"}, "notes_on_the_results": {"notes": ["Both edges belong to the majority spin."]}, "run_times": {"this_property": ["HSE06 single point with band energies, 2 runs (8 atoms, 3×3×3 k-mesh, spin-polarised): 71 s (bands at 4 k-points) and 78 s (bands at 6 k-points) on 16 vCPUs.", "PBEsol+U single point, 2 runs (8 atoms, 2×2×2 k-mesh, spin-polarised): 4 s each on 4 vCPUs (AMD EPYC).", "PBEsol+U search for the lowest filling of the orbitals (8 atoms, 2×2×2 k-mesh, spin-polarised, light settings): 3 s on 4 vCPUs (AMD EPYC 9R45).", "HSE06 single point with band energies (8 atoms, 3×3×3 k-mesh, bands at 6 k-points, spin-polarised): 2.5 min on 16 vCPUs (AMD EPYC).", "Together these used 81 vCPU-minutes."]}}